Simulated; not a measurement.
{"fragment": "RuHCl(CO)3", "formula": "RuC3HO3Cl", "face": "RuAl(100)", "about": "Part of a network of reactions for the thermal atomic layer deposition of RuAl on itself. The slab was cut from the crystal at rev-vdW-DF2's lattice (a = 2.993 Å), and is 8.8 Å thick, with its lowest 57% of atoms held and Al outermost. In rev-vdW-DF2 it had the lowest surface energy of 8 endings of 5 low-index faces that aren't polar, each in its smallest cell, at chemical potentials midway between those of the film's equilibria with its two neighbouring solids. In rev-vdW-DF2's tests of this slab with Cl, CO and an adatom, a finer k-mesh than the energies' moved an energy of adsorption by up to 0.02 eV (0.9%), a wider cell (where the site was the same) by 0.02 eV (0.9%), and more held layers by 0.02 eV (1.2%), where the percentages are of those energies' mean size.", "method": "Plane-wave PAW DFT. rev-vdW-DF2 made the structures and vibrations, from starts that learned potentials proposed, and r²SCAN+rVV10, optB88-vdW and RPBE are single points on those structures. optB88-vdW is close kin to rev-vdW-DF2, so their agreement shows little, and RPBE has no dispersion, so it binds large fragments too weakly. A star marks what is adsorbed. Each fragment is alone in its cell on a clean face, where a film that grows is crowded and rough. Energies are electronic, with no zero-point energy unless they say so. The slab is Al48Ru36, with its lowest 48 atoms held, in a cell of 1.07 nm² by 27.5 Å, with a dipole correction. Its k-mesh is 2×2 shifted for structures and 3×3 for energies, which are extrapolated from a Gaussian smearing of 0.2 eV. Each energy had a search for lower electronic states. rev-vdW-DF2's also tested for a magnet, and the other methods have spin only where it found one. Free molecules and solids were relaxed in rev-vdW-DF2 too, in cells and meshes of their own, and each method has one cutoff for them and the slab. Atoms count as bonded within 1.22 times the sum of their covalent radii plus 0.1 Å, and hollows of different stacking aren't told apart. Wavenumbers are with the slab held still, so by the reduced mass the stretch of a bond to one of its atoms is too low, by up to about half where that atom is much the lighter.", "search": "The learned potential PET-MAD relaxed 112 starts, which were made by docking it at random sites. It then tried 96 changes to the lowest. Another learned potential relaxed 144 more starts. DFT relaxed 5 of the proposed structures.", "known_errors": ["Against 9 binding energies of H, O and small molecules on Ru, Rh and Ir, derived from measurements, the mean absolute error was 0.33 eV (29% of the mean size) in rev-vdW-DF2, 0.49 (43%) in r²SCAN+rVV10, 0.33 (29%) in optB88-vdW and 0.29 (25%) in RPBE. In rev-vdW-DF2, all of them were too strong. RPBE's error is mostly that of NH₃ and two alkanes, which it binds too weakly or not at all. In rev-vdW-DF2, 7 differences between them of over 0.2 eV (0.61 on average) were 25% off, and 100% had the right sign. So rev-vdW-DF2 missed our pass mark (0.2 eV and 25%, with differences under 50% off and 85% right in sign). Trends between faces are barely tested. No measured case had a halogen, a precursor or a large ligand, or was on Mo or a compound.", "In all 26 whole reactions that were checked against tabulated enthalpies (of metal halides, carbonyls and RuO₄), all four methods put the way from the gaseous precursor to the film too far uphill, by a mean 1.6 to 1.9 eV a molecule (47% to 57% of the mean size). Their spread doesn't show this error, and how it's shared among the steps is unknown.", "A random 75 early fragments were searched again, about three times as hard and from another seed. In rev-vdW-DF2 that found a state over 0.1 eV lower (3% of a mean formation energy) in 6 of them, by at most 0.8 eV. The larger ones among them had had about 50 to 65 starts on PET-MAD, where later ones have 112."], "first_starts_that_became_something_else_on_PET-MAD": {"RuH(CO)3* + Cl*": 14, "RuHCl(CO)2* + CO*": 4, "RuCl(CO)3* + H*": 3, "RuH(OCCO)Cl(CO)*": 2, "others": 9}, "formation_energy_eV": {"reaction": "Ru(solid) + 3 CH4(g) + 3 H2O(g) + HCl(g) → RuHCl(CO)3* + 9 H2(g)", "rev-vdW-DF2": 2.63, "r²SCAN+rVV10": 3.34, "optB88-vdW": 2.16, "RPBE": 3.72, "range": "1.56 eV, 53% of their mean size (1.18 eV without RPBE)", "signs": "agree"}, "in_rev-vdW-DF2": {"bonded": "Ru to 4 Al; C to 1 Al (×2); Cl to 1 Al; H to 1 Al", "bonds_to_the_slab_Å": {"Ru1–Al(s)": [2.67, 2.88, 2.89, 3.1], "C2–Al(s)": [2.12], "C4–Al(s)": [2.12], "Cl8–Al(s)": [2.27], "H9–Al(s)": [1.85]}, "own_bonds_Å": {"Ru1–C2": 2.06, "C2–O3": 1.18, "Ru1–C4": 2.06, "C4–O5": 1.18, "Ru1–C6": 1.88, "C6–O7": 1.15, "Ru1–Cl8": 2.55, "Ru1–H9": 1.66}, "bader_charge_e": -2.18, "bader_charges_e": {"Ru1": 0.39, "C2": 0.44, "O3": -1.09, "C4": 0.44, "O5": -1.09, "C6": 1.0, "O7": -1.09, "Cl8": -0.75, "H9": -0.42}, "work_function_eV": {"clean": 3.36, "with_it": 4.86}, "largest_move_of_a_slab_atom_Å": 0.15, "poses_and_their_eV_above_it_on_the_structures_mesh": [["Ru to 4 Al; C to 1 Al (×2); Cl to 1 Al; H to 1 Al", 0.0], ["Ru to 2 Al; C to 2 Al and 1 Ru; O to 1 Al; Cl to 1 Al; H to 1 Al", 0.01], ["Ru to 2 Al; C to 1 Al; O to 1 Al; Cl to 1 Al; H to 1 Al", 0.28]], "structure_Å": "Ru1 0.00 0.00 2.06; C2 2.01 0.41 2.24; O3 2.82 0.44 3.10; C4 -2.02 -0.39 2.24; O5 -2.77 -0.69 3.10; C6 0.07 -0.36 3.90; O7 0.12 -0.63 5.02; Cl8 -0.50 2.48 2.42; H9 0.32 -1.63 1.95; Al(s) -0.48 2.39 0.15; Al(s) 2.03 0.70 0.14; Al(s) -2.15 -0.13 0.14; Al(s) 0.36 -1.78 0.10"}, "doubts": ["Some of these results are doubtful; see the notes after them."], "notes_on_the_results": {"doubts": ["In DFT 2 of its 5 starts didn't stay whole, and the lowest of those became RuH(CO)3* + Cl*, so this minimum may be a high and short-lived one, whose energy is no guide to how strongly the face binds it."]}, "run_times": ["a search for a fragment's poses with the learned potential PET-MAD (93 atoms): 659 s on 16 vCPUs (AMD EPYC).", "relaxations with a learned potential, and not DFT (93 atoms): 33 s on one shared H100.", "rev-vdW-DF2 relaxation of a slab, 6 runs (84 to 93 atoms): 28 to 267 s each on 16 vCPUs (AMD EPYC).", "rev-vdW-DF2 single point on a slab, with a search for lower electronic states, 4 runs (84 to 93 atoms): 16 to 372 s each on 16 vCPUs (AMD EPYC, Intel Xeon).", "r²SCAN+rVV10 single point on a slab, with a search for lower electronic states, 2 runs (84 to 93 atoms): 105 to 169 s each on 16 vCPUs (AMD EPYC).", "optB88-vdW single point on a slab, with a search for lower electronic states, 2 runs (84 to 93 atoms): 30 to 44 s each on 16 vCPUs (AMD EPYC).", "RPBE single point on a slab, with a search for lower electronic states, 2 runs (84 to 93 atoms): 25 to 33 s each on 16 vCPUs (AMD EPYC).", "rev-vdW-DF2 force constants of an adsorbate by finite differences in the DFT code, 2 runs (93 atoms): 288 to 519 s each on 16 vCPUs (AMD EPYC)."]}